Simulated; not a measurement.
{"formula": "SrPdAgSb2", "space_group": "I-4m2", "property": "relaxed structure and formation energy", "method": {"name": "r²SCAN+rVV10", "program": "dft"}, "notes": ["A learned potential took the relaxation's first steps, and DFT finished it. No distortion of lower symmetry was looked for, except any that an order of spins or orbitals brings, so the crystal may be unstable against one.", "The values with spin–orbit coupling rest on a further run, with no atom moved. All the others leave it out.", "The hull is built from a list of measured and predicted phases of these elements, in the same method. Most of those were relaxed by a learned potential and then loosely by DFT, which in a few left the potential's cell as it was.", "In our tests the cohesive energies of 22 transition metals missed by 0.4 eV per atom on average, and a compound carries its elements' errors in proportion.", "The states at the Fermi level are averaged over about 0.1 eV.", "Our list of phases has no other structure of this formula, so none was compared."], "values": {"formation_energy_eV_per_atom": -0.628, "energy_above_hull_meV_per_atom": 68, "cohesive_energy_eV_per_atom": 3.66, "band_gap_eV": 0.0, "states_at_fermi_level_per_eV_per_atom": 0.24, "unenhanced_sommerfeld_coefficient_mJ_per_K2_per_mol_of_atoms": 0.57, "density_g_per_cm3": 7.4, "volume_Å3_per_atom": 24.47, "magnetic_order": "none", "formation_energy_with_spin_orbit_eV_per_atom": -0.624, "band_gap_with_spin_orbit_eV": 0.0, "states_at_fermi_level_with_spin_orbit_per_eV_per_atom": 0.24, "dimensions_of_bonding": 3, "is_polar": false, "nearest_neighbours_Å": {"Ag–Sb": 2.73, "Pd–Sb": 2.73, "Sr–Sb": 3.55}, "neighbours": {"Sr": "8 Sb at 3.55 Å, 4 Pd at 3.69 Å and 4 Ag at 3.69 Å", "Pd": "4 Sb at 2.73 Å, 4 Ag at 3.26 Å and 4 Sr at 3.69 Å", "Ag": "4 Sb at 2.73 Å, 4 Pd at 3.26 Å and 4 Sr at 3.69 Å", "Sb": "2 Pd at 2.73 Å, 2 Ag at 2.73 Å, 1 Sb at 2.84 Å and 4 Sr at 3.55 Å"}, "lowest_mixture_of_other_formulas": [{"formula": "SrAgSb", "space_group": "P6_3/mmc", "share_of_atoms": 0.6, "formation_energy_eV_per_atom": -0.87, "structure_is_by_analogy": true}, {"formula": "PdSb", "space_group": "P6_3/mmc", "share_of_atoms": 0.4, "formation_energy_eV_per_atom": -0.434, "structure_is_from": "the Materials Project"}], "energy_above_that_mixture_meV_per_atom": 68}, "structure": {"cell": {"a": 4.609, "c": 11.522}, "sites": [["Sr", "2a", 0, 0, 0], ["Pd", "2c", 0, 0.5, 0.25], ["Ag", "2d", 0, 0.5, 0.75], ["Sb", "4e", 0, 0, 0.3768]], "relaxed_in": "r²SCAN+rVV10", "before_relaxation": {"source": "a calculated one from the Alexandria database", "space_group": "I-4m2", "cell": {"a": 4.691, "c": 11.574}, "sites": [["Sr", "2a", 0, 0, 0], ["Pd", "2c", 0, 0.5, 0.25], ["Ag", "2d", 0, 0.5, 0.75], ["Sb", "4e", 0, 0, 0.375]]}}, "notes_on_the_results": {"notes": ["The formation energy is relative to fcc Sr (ferromagnetic in r²SCAN+rVV10, unlike the real metal; the moments lower that metal by about 8 meV per Sr atom), fcc Pd (ferromagnetic in r²SCAN+rVV10, unlike the real metal; the moments lower that metal by about 10 meV per Pd atom), fcc Ag and rhombohedral Sb.", "No lower state came from starting with parallel spins."], "on_the_method": {"known_error": "On compounds with a large volume per atom in our tests, it missed measured formation enthalpies by 0.06 eV per atom and volumes by 1.7% on average. Its competing phases and elements may have used any of our builds. Put on one zero, their energies agreed within 0.13 meV per atom in nine of ten, but about one magnetic run in fifty ended in another state."}}, "run_times": {"relaxation_and_ground_state": ["The learned potential PET-MAD, first guess at the structure, which DFT may not use (5 atoms): 15 s on 4 vCPUs (Intel Xeon).", "r²SCAN+rVV10 single point, 5 runs (5 atoms): from 7 s (243 k-points, light settings) to 17 s (864 k-points) on 4 vCPUs (Intel Xeon), summing to 59 s.", "r²SCAN+rVV10 relaxation (5 atoms, 288 k-points, 5 steps): 12 s on 4 vCPUs (Intel Xeon).", "r²SCAN+rVV10 single point with band energies (5 atoms, 400 k-points, bands at 153 k-points): 22 s on 4 vCPUs (Intel Xeon).", "r²SCAN+rVV10 single point with density of states (5 atoms, 147 k-points, 1,176-point k-mesh for the density of states): 15 s on 4 vCPUs (Intel Xeon).", "r²SCAN+rVV10+SOC single point with density of states (5 atoms, 147 k-points, 1,176-point k-mesh for the density of states): 31 s on 16 vCPUs (Intel Xeon).", "Together these used 16 vCPU-minutes."]}}